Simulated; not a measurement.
{"formula": "Ba2AlCr2F11", "space_group": "P3_2", "property": "refractive index and optical absorption", "method": {"name": "r²SCAN+U by independent particles, moved to HSE06's gap, without excitons, local fields, phonons or spin–orbit coupling", "program": "dft", "known_error": "We have no test on magnets, and in our tests on 54 other crystals with direct gaps over 1.2 eV, it missed the refractive index measured below the gap by 3% on average."}, "notes": ["In a magnet one shift for all transitions is crude, and those within an ion's own shell, which colour many such crystals, are missing.", "The onsets share the error of HSE06's gap. In our tests on 44 magnetic insulators of 3d metals, HSE06 missed the measured gap, mostly an edge of absorption, by 0.7 eV on average, and was usually too wide.", "Coordinates of k are in the reciprocal axes of the conventional cell.", "The remaining notes are on the crystal's structure and ground state.", "In our tests on five chlorides and bromides, the gap in r²SCAN with a U was up to 1.5 eV too narrow. We have tested no fluoride, whose gap may be several eV too narrow.", "r²SCAN+U can choose the wrong magnetic order, or give one to a crystal that really has none."], "caution": "Some of these results are doubtful; see the notes after them.", "structure": {"cell": {"a": 7.38, "c": 14.278}, "sites": [["Ba", "3a", 0.0111, 0.1457, 0], ["Ba", "3a", 0.1573, 0.5071, 0.5338], ["Al", "3a", 0.4948, 0.1759, 0.1281], ["Cr", "3a", 0.0282, 0.6908, 0.1073], ["Cr", "3a", 0.4298, 0.1146, 0.6058], ["F", "3a", 0.0189, 0.6113, 0.2415], ["F", "3a", 0.0761, 0.4299, 0.8513], ["F", "3a", 0.1419, 0.0453, 0.8159], ["F", "3a", 0.1605, 0.3673, 0.3128], ["F", "3a", 0.1715, 0.5376, 0.0713], ["F", "3a", 0.2551, 0.2419, 0.6397], ["F", "3a", 0.2853, 0.2288, 0.1572], ["F", "3a", 0.3658, 0.0643, 0.0203], ["F", "3a", 0.4259, 0.2861, 0.4419], ["F", "3a", 0.556, 0.1952, 0.754], ["F", "3a", 0.6019, 0.2788, 0.245]], "relaxed_in": "r²SCAN+U (U = 1 eV on Cr)", "starting_structure": "a calculated one from the Materials Project"}, "values": {"refractive_index_at_long_wavelengths": 1.51, "electronic_permittivity": 2.27, "refractive_index_at_589_nm": 1.51, "birefringence_at_long_wavelengths": 0.003, "birefringence_at_589_nm": 0.003, "abbe_number": 86, "onset_of_direct_absorption_at_1_per_μm_eV": 6.07, "onset_above_band_gap_eV": 1.37, "onset_of_direct_absorption_at_10_per_μm_eV": 9.16, "direct_absorption_at_589_nm_per_μm": 0, "efficiency_of_an_ideal_solar_cell_0.5_μm_thick_by_direct_absorption_percent": 0.0}, "ground_state": {"method": "r²SCAN+U", "program": "dft", "energy_above_hull_meV_per_atom": 31, "magnetic_order": "ferrimagnetic"}, "notes_on_the_results": {"notes": ["Every transition is moved up by 1.94 eV, which makes the least direct gap 4.79 eV, as in HSE06. The band gap in HSE06 is 4.71 eV, and without a phonon or the flip of a spin nothing is absorbed between the two.", "The transition across r²SCAN+U's least direct gap, at a point near k = (0.28, 0.31, 0.11), is forbidden or nearly so: its Kane energy 2|p|²/m is under 0.01 eV. No transition at that point up to 3.0 eV higher has a mean Kane energy of 1 eV.", "Direct absorption that is under 1 per μm, but can still matter in a thick piece, begins at the least direct gap of 4.79 eV.", "Some polarisation reaches 1 per μm at 4.87 eV, but from 4.91 to 5.92 eV none does, and only at 6.18 eV do they all. By axis, it is first reached at 6.18 eV across c and 4.87 eV along c. In between, the strongest absorption falls back to 0.00 per μm, at 5.13 eV.", "Up to 12 eV, the mean ε₂, smoothed by 0.1 eV, has a peak of 0.30 at 7.8 eV.", "A weaker band lies below the main absorption, and the onset at 1 per μm may be either's.", "The remaining notes are on the crystal's structure and ground state.", "The lowest calculated mixture of competing phases rests on the fitted energy of Cr, with which that metal's compounds are usually off by 0.1 eV for each of its atoms, and seldom by over 0.3. Alloys and other metal-rich compounds of Cr are left out in r²SCAN+U, and one of them might lower the mixture.", "Its opposed Cr moments are equal, as in an antiferromagnet, and it counts as ferrimagnetic only because no symmetry relates their sites."]}, "run_times": {"this_property": ["HSE06 single point with band energies (48 atoms, 12 k-points, bands at 4 k-points, spin-polarised): 2.4 min on 32 vCPUs (AMD EPYC).", "r²SCAN+U single point with independent-particle optics (48 atoms, 72 k-points, 396 bands, k·p interpolation between the k-points, spin-polarised): 4.5 min on 16 vCPUs (AMD EPYC).", "r²SCAN+U single point with independent-particle optics (48 atoms, 72 k-points, 1 k-point for the optics, 135 empty bands, spin-polarised): 3.3 min on 16 vCPUs (AMD EPYC).", "Together these used 3.4 vCPU-hours."]}}